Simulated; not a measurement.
{"formula": "SrNi5As3", "space_group": "Cmcm", "property": "optical response and colour of a metal", "method": {"name": "r²SCAN", "program": "dft", "known_error": "In our tests on 21 metals, its reflectance near 633 nm missed the measured one by 4 percentage points in the median, but by 19 to 28 in copper, TiN and AuAl₂, and in an earlier test by 38 in VN."}, "notes": ["The spectrum is that of independent particles, without local fields or spin–orbit coupling. The free electrons' damping isn't calculated, but taken as 0.1 eV. The transitions between bands are smeared by 0.1 eV, and their lifetimes, which would smooth peaks and dips, are left out.", "A reflectance is a flat surface's at normal incidence, and the colour is that of its mirror reflection in daylight. They and ε are means over polarisations. The film is free-standing and has that mean ε, and the sunlight is AM1.5G. The sphere is far smaller than the wavelength, and a value for a range is a mean over photon energy.", "The lowest plasmon is taken as the first energy at which ε₁ rises through zero with an ε₂ under 2, or under 5 if that zero is sharp. The strongest peak of energy loss can lie far higher. Over 8 eV ε₁ often grazes zero, so the plasmon can be many eV wide, and another zero could have counted. Its energy hasn't been tested against measurement."], "values": {"unscreened_plasma_energy_of_free_electrons_eV": 2.59, "least_unscreened_plasma_energy_over_polarisations_eV": 2.15, "polarisation_of_plasmon_and_onset": "along a", "lowest_plasmon_eV": 17.15, "interband_onset_eV": null, "reflectance_percent": {"450 nm": 43, "550 nm": 54, "633 nm": 59, "650 nm": 58}, "permittivity_at_633_nm": {"ε1": -5.5, "ε2": 18}, "interband_ε2": {"0.5 eV": 65, "0.75 eV": 38, "1 eV": 35, "1.25 eV": 29, "1.5 eV": 22, "2 eV": 17, "3 eV": 7.5, "5 eV": 7.2}, "plasmonic_quality_−ε1/ε2_at_633_nm": 0.31, "colour_CIELAB": {"L*": 79, "a*": -1, "b*": 12, "C*": 12}, "sunlight_absorbed_by_an_opaque_piece_percent": 43, "daylight_through_a_10_nm_film_percent": 33, "width_of_hyperbolic_range_eV": 0.0, "absorption_of_a_small_sphere_in_water_um2_per_um3": {"400 to 700 nm": 25, "700 to 1350 nm": 5.7}, "mean_interband_ε2_from_800_to_2500_nm": 35}, "structure": {"cell": {"a": 3.731, "b": 12.141, "c": 11.845}, "sites": [["Sr", "4c", 0, 0.1649, 0.25], ["Ni", "4a", 0, 0, 0], ["Ni", "8f", 0, 0.1927, 0.5669], ["Ni", "8f", 0, 0.4526, 0.1445], ["As", "4c", 0, 0.8874, 0.25], ["As", "8f", 0, 0.3786, 0.5401]], "relaxed_in": "r²SCAN", "starting_structure": "a calculated one from the Materials Project"}, "ground_state": {"method": "r²SCAN", "program": "dft", "energy_above_hull_meV_per_atom": 0, "magnetic_order": "none"}, "notes_on_the_results": {"notes": ["The free electrons' plasma energy is 2.59 eV (3.1 along a, 2.2 along b and 2.5 along c). The plasmon is given for light polarised along a, where the crystal conducts best. That polarisation's ε₁ first rises through zero at 2.93 eV, but with an ε₂ of 6.5 that is too damped to count as a plasmon. The lowest zero that is sharp, or has little loss, is the plasmon at 17.15 eV.", "Up to 8 eV, the mean ε₂ of the transitions between bands has a local peak of 7.2 at 5.0 eV. For light polarised along a, the ε₂ of the transitions between bands is already over 1 at 0.3 eV, the lowest energy that is looked at, so no onset is given. A clear window, in which it stays under 1 just above the plasmon, is looked for only where the plasmon lies under 5 eV.", "At 633 nm, depending on the polarisation, it reflects 59% along a, 60% along b and 57% along c, a contrast of 3 points.", "Between 0.5 and 5 eV, a small sphere of it in water absorbs with its most prominent peak at 3.51 eV, where its cross-section for each volume is 46 μm² per μm³ and ε is −0.90 + 6.0i for the polarisation that absorbs most. The sphere's plasmon needs ε₁ near −3.5 and a small ε₂.", "From 0.79 eV to 1.59 eV, ε₁ is negative for one polarisation and positive for another, and that is the widest of several such stretches. But to count as hyperbolic it has to be larger in size than ε₂ in both, and no such range is 0.05 eV wide. Within that stretch it comes nearest at 0.88 eV, where ε is −4.6 + 32i along a, −0.93 + 47i along b and 2.1 + 34i along c."]}, "run_times": {"this_property": ["r²SCAN single point with independent-particle optics (18 atoms, 240 k-points, 142 empty bands): 62 min on 16 vCPUs (AMD EPYC)."]}}